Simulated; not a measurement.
{"property": "core-level binding energies and their shifts (XPS)", "surface": "bare Ru(0001)", "species": "CF (carbon monofluoride), adsorbed whole. Its C is bonded to 3 Ru of the surface, in a hollow with an atom of the next layer beneath it.", "structure_from": "r²SCAN+rVV10 in our DFT code relaxed it, after a search with a learned potential. It's the lowest structure found in which the adsorbate stays whole, and its reactions, which may lead lower, weren't searched for. In that functional it lies at -5.52 eV from the clean slab and the free adsorbate.", "series": ["Core levels after adsorption of CFx on bare Ru(0001), changing the number of F", "Core levels after adsorption of CF on the close-packed faces of bare metals, changing the metal", "Core levels after adsorption of CF on the metals, nitrides and oxides that meet in selective deposition, changing the surface", "Core levels after adsorption of CF on Ru(0001), changing how the surface is ended"], "slab": "The slab was cut from the bulk crystal, with 4 atomic layers. The lowest 2 are held at the bulk's places. Here its cell has 64 Ru, C and F in all, on 1.01 nm², which makes 0.99 of the added species per nm².", "definition": "A binding energy is the energy that takes one electron out of that atom's core shell, with the other electrons relaxed and the nuclei held, as in the main line of an X-ray photoelectron spectrum (XPS). It counts from the Fermi level. For a shift from a gas, the clean face's work function is added. A shift is this line less the other, so that a positive one is a higher binding energy. Its initial-state part is the change in the depth of the shell's Kohn–Sham level without a hole, and its final-state part is the rest, which is negative where the hole is better screened. Satellites, multiplets and vibrations are left out.", "method": "Plane-wave PAW DFT in VASP 6.6.1, in r²SCAN, RPBE and PBEsol, all on that one structure, with a cutoff of 450 eV, real-space projectors, Gaussian smearing of 0.15 eV, a shifted 3×3 mesh, and the Coulomb kernel cut off across the vacuum. The PAW files are Ru, C and F. Each energy is the difference of two self-consistent total energies, with and without the hole (ΔSCF). The hole is spherical and has no spin, and the rest of the core is frozen. The runs have no spin. The electron goes to the Fermi level. Our own classical correction, for a charge and its mirror image with the calculated dipole, takes out the repulsion of the hole's periodic images. Charges are Bader's, from critic2, and count the hole's own. They're only a rough guide to a shift, since a hole makes its atom's basin swell, and the border between two atoms of one element moves easily. So a species' gain of Bader electrons overstates what the hole draws from the slab, most of all where its atom is bonded to the surface. A bond here is a distance within about 0.4 Å of the sum of two covalent radii.", "scale": "The calculation gives only differences, so each functional is made to match one measured line of each element, which no shift depends on: C 1s at 290.84 eV in CH4 gas (as given by Wang and Chong, 2025); F 1s at 694.31 eV in HF gas (as given by Beach, 1985); Ru 3d5/2 at 280 eV from the Fermi level in ruthenium (as given by the X-Ray Data Booklet).", "known_errors": "Our lab check was on faces of metals, clean and with atoms or small molecules. r²SCAN missed 19 measured shifts of the substrate's own top atoms by 0.07 eV on average, or 20% of their mean size (RPBE by 0.06 eV and PBEsol by 0.06 eV), and by 0.1 at most, and had the right sign in 15 of the 15 of 0.2 eV or more. It missed 34 binding energies by 0.20 eV on average, or 0.05% (RPBE by 0.26 eV and PBEsol by 0.27 eV), and by 0.7 at most. In a change of those from one species or surface to another it missed by 0.29 eV, or 23% of the changes' mean size. That met our own marks. It had no case like this one, with such a species on this sort of substrate, so these values' errors may be larger. On the molecules by which we chose the PAW files, r²SCAN's shifts differed on average from those of all-electron PySCF, whose whole core relaxes, by 0.05 eV for C (1%; 10 molecules; 0.03 eV in the final-state part alone), 0.03 eV for F (3%; 8 molecules; 0.01 eV in the final-state part alone) and 0.34 eV for Ru (5%; 3 molecules; 0.07 eV in the final-state part alone). In tests on Al, Cu or Ru, a line moved by 0.02 eV on average and 0.07 at most with the holes twice as far apart, at the same coverage (6 holes, in PBEsol); by 0.01 eV on average and 0.02 at most with a finer k-mesh (6 holes, in PBEsol); by 0.04 eV on average and 0.14 at most with a cutoff of 600 eV and exact projectors (6 holes, in r²SCAN). At the top of a tall species the holes' distance moved one by 0.11 eV. No thicker slab of a metal was tested. No shift of a surface species from a free molecule was checked against measurements, and such a one also has the error of the face's vacuum level. The lines are for this coverage, and include the field of the species in the other cells. In three PBEsol tests outside metals, a quarter of the coverage moved a line by 0.14 to 0.37 eV, or 14 to 27% of the species' change to the vacuum level. A line also depends on its structure: bonds 0.02 Å shorter moved one molecule's Hf 4f by 0.22 eV.", "substrate": {"about": "Its own lines are of a hole in a supercell of 96 atoms of the bulk crystal, at the slab's calculated lattice. The scales' crystals have lattices of their own, so even a pure metal's line can differ a little from the one that sets its scale.", "binding_energy_eV": {"Ru 3d5/2": {"r²SCAN": 279.99, "RPBE": 280.0, "PBEsol": 279.99}}, "clean_face's_work_function_eV": {"r²SCAN": 5.05, "RPBE": 4.87, "PBEsol": 5.17}, "work_function_with_the_species_in_r²SCAN_eV": 5.23}, "lines": [{"line": "C 1s", "atom": "C1", "which_is": "C in CF, bonded to F, and to 3 Ru of the surface", "atoms_like_it_with_itself": 1, "bond_lengths_ang": {"F": [1.33], "surface Ru": [2.01, 2.01, 2.01]}, "height_over_the_clean_face's_outermost_heavy_atom_ang": 1.2, "binding_energy_eV": {"r²SCAN": 284.84, "RPBE": 284.88, "PBEsol": 285.09}, "shifts": [{"from": "free CH4's C bonded to 4 H", "eV": {"r²SCAN": -0.95, "RPBE": -1.09, "PBEsol": -0.58}, "initial-state_part_in_r²SCAN_eV": 4.09, "final-state_part_in_r²SCAN_eV": -5.04}], "in_r²SCAN": {"bader_charge_without_and_with_the_hole_e": [0.16, -0.33], "species'_gain_of_bader_electrons_with_the_hole": 1.22, "correction_for_the_hole's_images_already_included_eV": 0.0}}, {"line": "F 1s", "atom": "F2", "which_is": "F in CF, bonded to C", "atoms_like_it_with_itself": 1, "bond_lengths_ang": {"C": [1.33]}, "height_over_the_clean_face's_outermost_heavy_atom_ang": 2.6, "binding_energy_eV": {"r²SCAN": 685.41, "RPBE": 685.45, "PBEsol": 685.47}, "shifts": [{"from": "free HF's F bonded to H", "eV": {"r²SCAN": -3.85, "RPBE": -4.0, "PBEsol": -3.66}, "initial-state_part_in_r²SCAN_eV": 1.4, "final-state_part_in_r²SCAN_eV": -5.25}], "in_r²SCAN": {"bader_charge_without_and_with_the_hole_e": [-0.65, 0.0], "species'_gain_of_bader_electrons_with_the_hole": 0.77, "correction_for_the_hole's_images_already_included_eV": -0.03}}, {"line": "Ru 3d5/2", "atom": "Ru3", "which_is": "surface Ru bonded to 9 Ru, and to C of the species", "atoms_like_it_with_itself": 3, "bond_lengths_ang": {"Ru": "2.61 to 2.83", "species C": [2.01]}, "height_over_the_clean_face's_outermost_heavy_atom_ang": 0.1, "binding_energy_eV": {"r²SCAN": 279.73, "RPBE": 279.73, "PBEsol": 279.73}, "shifts": [{"from": "the substrate's own line", "eV": {"r²SCAN": -0.26, "RPBE": -0.26, "PBEsol": -0.26}, "initial-state_part_in_r²SCAN_eV": -0.24, "final-state_part_in_r²SCAN_eV": -0.02}], "in_r²SCAN": {"bader_charge_without_and_with_the_hole_e": [0.1, -0.21], "correction_for_the_hole's_images_already_included_eV": 0.0}}], "agreement_of_the_functionals": {"shifts_whose_sign_they_agree_on": 3, "shifts_whose_sign_they_disagree_on": 0, "their_mean_span": "0.28 eV, or 17% of the shifts' mean size"}, "clean_face's_top_atoms'_binding_energies_in_r²SCAN_eV": ["Ru bonded to 9 Ru, 0.0 Å deep: 279.65", "Ru bonded to 12 Ru, 2.0 Å deep: 280.16"], "structure": {"about": "In Å, with z along the outward normal. The atoms with lines are numbered, and the rest of the species and the slab's nearest atoms follow.", "cell_ang": [[10.788, 0.0, 0.0], [-5.394, 9.343, 0.0], [0.0, 0.0, 19.0]], "atoms": ["C1 0.00 0.00 0.00", "F2 0.00 0.00 1.33", "Ru3 -1.42 -0.82 -1.17", "Ru 1.41 -0.82 -1.17", "Ru 0.00 1.63 -1.17", "Ru -2.69 -0.01 -3.29", "Ru -1.34 -2.33 -3.29", "Ru -4.03 -0.78 -1.25", "Ru -2.69 -3.11 -1.25", "Ru 0.00 0.00 -3.31", "Ru -2.73 1.58 -1.25", "Ru 0.00 -3.16 -1.25", "Ru 2.73 1.58 -1.25"]}, "run_times": ["the ground state of a slab in VASP, in PBEsol and then RPBE and then r²SCAN (66 atoms): 1,035 s on 16 vCPUs (AMD EPYC).", "a core hole of a slab in VASP, in PBEsol and then RPBE and then r²SCAN, 3 runs (66 atoms): 1,267 to 1,568 s each on 16 vCPUs (AMD EPYC)."]}